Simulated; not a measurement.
{"series": "Se in Si", "what_changes": "the dopant's concentration, and with it the shape of its ordered array", "about": "These values are gathered from the members' own records, and the series may have further members that aren't given here. A pair of members is compared in the methods that have both. The methods disagree on it if two put it in opposite orders, each by more than any stated margin, and it's otherwise too close to tell if one is within that margin. Signs are counted likewise. A percentage is null where the mean size is within the margin. Agreement between methods doesn't show that they're right.", "quantities": [{"quantity": "the gap between the cell's own filled and empty bands, at the undoped lattice, in eV", "methods_and_checks": ["Plane-wave PAW calculations in VASP 6.6.1 (our patched build) of ordered supercells with the undoped lattice, on r²SCAN's structures (with rVV10 in a layered host), with no spin–orbit coupling. Our own script unfolds their bands onto the host's. It's over the k-points that were run, and counts the dopant's own bands. It's negative where they overlap, and isn't given where the carriers are clearly free or a band is partly filled."], "members": [{"member": "0.781% of the Si sites (3.9×10²⁰ cm⁻³)", "note": "In HSE06, r²SCAN, TASK and LAK its carriers are neither clearly free nor clearly bound. In HSE06, r²SCAN, TASK and LAK a band edge isn't well defined.", "HSE06": 0.157, "r²SCAN": -0.011, "TASK": 0.041, "LAK": 0.041}, {"member": "1.56% of the Si sites (7.7×10²⁰ cm⁻³)", "note": "In HSE06, r²SCAN, TASK and LAK its carriers are neither clearly free nor clearly bound. In HSE06, r²SCAN, TASK and LAK a band edge isn't well defined.", "HSE06": 0.024, "TASK": -0.102, "LAK": -0.091}, {"member": "3.12% of the Si sites (1.5×10²¹ cm⁻³)", "note": "In HSE06, r²SCAN, TASK and LAK its carriers are neither clearly free nor clearly bound. In HSE06, r²SCAN, TASK and LAK a band edge isn't well defined.", "HSE06": -0.041, "r²SCAN": -0.11, "TASK": -0.027, "LAK": -0.019}], "agreement": {"margin": 0.01, "all methods": {"on_each_member's_sign": {"agree": 1, "disagree": 2}, "on_each_pair's_order": {"agree": 2, "disagree": 1}}, "TASK against HSE06": {"on_each_member's_sign": {"agree": 2, "disagree": 1}, "on_each_pair's_order": {"agree": 2, "disagree": 1}, "mean_difference": -0.076, "mean_absolute_difference_as_percent_of_the_mean_size": 115.3, "mean_absolute_difference_in_changes_between_members_as_percent_of_their_mean_size": 70.7}, "LAK against HSE06": {"on_each_member's_sign": {"agree": 2, "disagree": 1}, "on_each_pair's_order": {"agree": 2, "disagree": 1}, "mean_difference": -0.0697, "mean_absolute_difference_as_percent_of_the_mean_size": 114.0, "mean_absolute_difference_in_changes_between_members_as_percent_of_their_mean_size": 69.7}, "r²SCAN against HSE06": {"on_each_member's_sign": {"agree": 1, "disagree": 1}, "on_each_pair's_order": {"agree": 1, "disagree": 0}, "mean_difference": -0.119, "mean_absolute_difference_as_percent_of_the_mean_size": 119.7, "mean_absolute_difference_in_changes_between_members_as_percent_of_their_mean_size": 50.0}}}, {"quantity": "the lattice's mean linear strain over the dopants' density, in Å³", "methods_and_checks": ["r²SCAN in VASP 6.6.1 (our patched build): the stress of an ordered supercell, relaxed at the undoped lattice, over the host's stiffness. Against measured lattices, for 17 dopants in Si, Ge, diamond, GaAs, GaSb and two oxides, the median error in the strain over the dopants' density was 0.25 Å³, or 9%, with every sign right, which passed our check. In those oxides, Nb's in SrTiO₃ was 1% too large, and Sn's in In₂O₃ 37% too small. It has no layered host."], "members": [{"member": "0.781% of the Si sites (3.9×10²⁰ cm⁻³)", "note": "In HSE06, r²SCAN, TASK and LAK its carriers are neither clearly free nor clearly bound. In HSE06, r²SCAN, TASK and LAK a band edge isn't well defined.", "r²SCAN": 1.25}, {"member": "1.56% of the Si sites (7.7×10²⁰ cm⁻³)", "note": "In HSE06, r²SCAN, TASK and LAK its carriers are neither clearly free nor clearly bound. In HSE06, r²SCAN, TASK and LAK a band edge isn't well defined.", "r²SCAN": 1.3}, {"member": "3.12% of the Si sites (1.5×10²¹ cm⁻³)", "note": "In HSE06, r²SCAN, TASK and LAK its carriers are neither clearly free nor clearly bound. In HSE06, r²SCAN, TASK and LAK a band edge isn't well defined.", "r²SCAN": 1.37}]}]}